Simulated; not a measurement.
{"formula": "CsAlF4", "space_group": "P-62m", "property": "infrared spectrum", "method": {"name": "r²SCAN, from the harmonic vibrations at Γ and the Born charges", "program": "dft", "known_error": "In our tests of r²SCAN on 200 measured infrared and Raman lines of 41 crystals, half of the frequencies were within 1.6% and nine in ten within 7%, soft ones worst, but no intensity was compared with a measurement."}, "notes": ["By symmetry, the optical modes are 6A1′ + 6E″, seen in Raman spectra alone; 4A2″, seen in infrared spectra alone; 11E′, seen in both Raman and infrared spectra; and A1″ + 6A2′, seen in neither.", "Only a few kinds of bond are examined in naming a mode's motion, so it may also stretch others.", "The lines are at their harmonic, transverse frequencies. Stability away from Γ wasn't calculated. Intensities are areas, averaged over directions and for a mole of the formula as it's written. A relative one has the largest as 100, and is null where symmetry forbids the line. Brackets give the direction of the field that is absorbed. Only the main shares of the kinetic energy are given.", "The remaining notes are on the crystal's structure and ground state.", "The gap of a halide in r²SCAN is typically 25 to 35% too narrow, by our tests."], "caution": "Some of these results are doubtful; see the notes after them.", "values": {"infrared_active_lines": 15, "strongest_line_cm-1": 634, "its_intensity_km_per_mol": 408, "total_intensity_km_per_mol": 1684, "highest_polar_longitudinal_frequency_cm-1": 730, "lines": [{"frequency_cm-1": 51, "symmetry": "E″", "relative_intensity": null, "raman_active": true, "kinetic_energy": "Cs 99%"}, {"frequency_cm-1": 55, "symmetry": "E′ (⊥ c)", "relative_intensity": 2, "raman_active": true, "kinetic_energy": "Cs 83%"}, {"frequency_cm-1": 65, "symmetry": "A2′", "relative_intensity": null, "raman_active": false, "kinetic_energy": "Cs 95%"}, {"frequency_cm-1": 69, "symmetry": "A1′", "relative_intensity": null, "raman_active": true, "kinetic_energy": "Cs 100%"}, {"frequency_cm-1": 80, "symmetry": "A2″ (∥ c)", "relative_intensity": 7, "raman_active": false, "kinetic_energy": "Cs 44%, F 41%, Al 15%"}, {"frequency_cm-1": 88, "symmetry": "A2′", "relative_intensity": null, "raman_active": false, "kinetic_energy": "F 78%, Al 17%"}, {"frequency_cm-1": 96, "symmetry": "E′ (⊥ c)", "relative_intensity": 17, "raman_active": true, "kinetic_energy": "Cs 59%, F 33%"}, {"frequency_cm-1": 118, "symmetry": "E″", "relative_intensity": null, "raman_active": true, "kinetic_energy": "F 73%, Al 26%"}, {"frequency_cm-1": 157, "symmetry": "E′ (⊥ c)", "relative_intensity": 1, "raman_active": true, "kinetic_energy": "F 98%"}, {"frequency_cm-1": 180, "symmetry": "E′ (⊥ c)", "relative_intensity": 1, "raman_active": true, "kinetic_energy": "F 83%, Al 17%"}, {"frequency_cm-1": 200, "symmetry": "A2′", "relative_intensity": null, "raman_active": false, "kinetic_energy": "F 96%"}, {"frequency_cm-1": 203, "symmetry": "E″", "relative_intensity": null, "raman_active": true, "kinetic_energy": "F 100%"}, {"frequency_cm-1": 208, "symmetry": "A1″", "relative_intensity": null, "raman_active": false, "kinetic_energy": "F 100%"}, {"frequency_cm-1": 216, "symmetry": "A1′", "relative_intensity": null, "raman_active": true, "kinetic_energy": "F 88%"}, {"frequency_cm-1": 239, "symmetry": "A2″ (∥ c)", "relative_intensity": 7, "raman_active": false, "kinetic_energy": "F 97%"}, {"frequency_cm-1": 244, "symmetry": "E′ (⊥ c)", "relative_intensity": 3, "raman_active": true, "kinetic_energy": "F 99%"}, {"frequency_cm-1": 245, "symmetry": "E″", "relative_intensity": null, "raman_active": true, "kinetic_energy": "F 98%"}, {"frequency_cm-1": 250, "symmetry": "A1′", "relative_intensity": null, "raman_active": true, "kinetic_energy": "F 96%"}, {"frequency_cm-1": 289, "symmetry": "E′ (⊥ c)", "relative_intensity": 0, "raman_active": true, "kinetic_energy": "F 96%"}, {"frequency_cm-1": 298, "symmetry": "E″", "relative_intensity": null, "raman_active": true, "kinetic_energy": "Al 59%, F 41%"}, {"frequency_cm-1": 314, "symmetry": "A2″ (∥ c)", "relative_intensity": 90, "raman_active": false, "kinetic_energy": "Al 60%, F 40%"}, {"frequency_cm-1": 322, "symmetry": "A2′", "relative_intensity": null, "raman_active": false, "kinetic_energy": "F 74%, Al 26%"}, {"frequency_cm-1": 369, "symmetry": "E′ (⊥ c)", "relative_intensity": 54, "raman_active": true, "kinetic_energy": "F 73%, Al 27%"}, {"frequency_cm-1": 388, "symmetry": "A1′", "relative_intensity": null, "raman_active": true, "kinetic_energy": "F 94%"}, {"frequency_cm-1": 407, "symmetry": "E′ (⊥ c)", "relative_intensity": 2, "raman_active": true, "kinetic_energy": "F 90%"}, {"frequency_cm-1": 425, "symmetry": "A1′", "relative_intensity": null, "raman_active": true, "kinetic_energy": "F 82%, Al 18%"}, {"frequency_cm-1": 491, "symmetry": "A2′", "relative_intensity": null, "raman_active": false, "kinetic_energy": "F 95%", "motion": "stretches Al–F"}, {"frequency_cm-1": 529, "symmetry": "E″", "relative_intensity": null, "raman_active": true, "kinetic_energy": "F 87%", "motion": "stretches Al–F"}, {"frequency_cm-1": 538, "symmetry": "A2″ (∥ c)", "relative_intensity": 44, "raman_active": false, "kinetic_energy": "F 89%", "motion": "stretches Al–F"}, {"frequency_cm-1": 574, "symmetry": "E′ (⊥ c)", "relative_intensity": 17, "raman_active": true, "kinetic_energy": "F 91%", "motion": "stretches Al–F"}, {"frequency_cm-1": 634, "symmetry": "E′ (⊥ c)", "relative_intensity": 100, "raman_active": true, "kinetic_energy": "F 52%, Al 48%", "motion": "stretches Al–F"}, {"frequency_cm-1": 650, "symmetry": "A2′", "relative_intensity": null, "raman_active": false, "kinetic_energy": "F 54%, Al 46%", "motion": "stretches Al–F"}, {"frequency_cm-1": 676, "symmetry": "E′ (⊥ c)", "relative_intensity": 68, "raman_active": true, "kinetic_energy": "Al 59%, F 41%", "motion": "stretches Al–F"}, {"frequency_cm-1": 695, "symmetry": "A1′", "relative_intensity": null, "raman_active": true, "kinetic_energy": "Al 59%, F 41%", "motion": "stretches Al–F"}]}, "structure": {"cell": {"a": 9.467, "c": 3.717}, "sites": [["Cs", "3f", 0.4305, 0, 0], ["Al", "3g", 0.7828, 0, 0.5], ["F", "3f", 0.7908, 0, 0], ["F", "3g", 0.1546, 0, 0.5], ["F", "6k", 0.1572, 0.7357, 0.5]], "relaxed_in": "r²SCAN", "starting_structure": "a measured one from the Crystallography Open Database"}, "ground_state": {"method": "r²SCAN", "program": "dft", "energy_above_hull_meV_per_atom": 0, "magnetic_order": "none"}, "notes_on_the_results": {"notes": ["The second strongest line, at 314 cm⁻¹, is 90% as strong as the strongest, so a small error could make them change places.", "The Born charges, as means over directions and each element's atoms, are 1.33 for Cs, 2.90 for Al and −1.06 for F. A line's dipole needn't follow from the mean Born charges, since their principal values run from −1.65 to −0.75 for F."]}, "run_times": {"this_property": ["r²SCAN DFPT Γ-point phonons, permittivity and Born charges with their ground state (18 atoms, 54 k-points, further k-points of its own for the field's response): 38 s on 16 vCPUs (AMD EPYC)."]}}